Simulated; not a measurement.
{"formula": "La5Sn", "space_group": "C2/m", "property": "orbital make-up of the electronic states", "method": {"name": "r²SCAN, with Löwdin's projections of the states", "program": "our DFT code", "known_error": "In our tests on 61 crystals, our DFT code and VASP agreed within 0.05 eV on a centre and 1 point on a share nine times in ten, but another choice of orbitals often changes a share by 10 to 60% of itself, and typically moves a centre by 0.1 eV, or by 0.3 for an early metal's d and 0.7 for a metal's p."}, "notes": ["Our DFT code projects the states on free atoms' orbitals, made orthogonal by Löwdin's method, and our own script averages over energy, so counts and shares are approximate.", "A shell's centre is the mean energy of the middle 80% of its filled states, over all its element's atoms, and its marks are the means around their 10% and 90% points. Its count includes its share of the bonds, so a formally empty shell has one too.", "Energies are from the Fermi level, and states are counted down to −12 eV, or −17 for La 5d, Sn 5s and Sn 5p. A shell may have gaps between its marks, so its centre is a mean and needn't be a level. Weight in a distant band can pull a mark far out, and the centre too.", "Densities of states are of both spins, and are converged to about 5%, except beside narrow peaks and in dips. Those at the Fermi level are averaged over about 0.1 eV, so beside a steep edge they take in its tail.", "The rest of the states lies in shells that aren't named, such as most elements' outer s, or in no orbital, as between the atoms. Most metals' empty p shells aren't projected on, so their neighbours' counts and shares take in part of that weight.", "The d shell of La is wide enough to take in part of the neighbours' states, so its weight in the filled states and at the Fermi level can be too high.", "The f shell of La is empty in the free atom, so its count is mixed in from other states, and its weight in the filled states and at the Fermi level depends much on the projection.", "These states are calculated without spin–orbit coupling, which would split Sn 5p."], "values": {"filled_shells": {"La 5d": {"electrons_per_atom": 2.3, "centre_eV": -1.03, "lower_mark_eV": -2.9, "upper_mark_eV": -0.2}, "La 4f": {"electrons_per_atom": 0.1, "centre_eV": -0.69, "lower_mark_eV": -1.9, "upper_mark_eV": -0.1}, "Sn 5s": {"electrons_per_atom": 1.4, "centre_eV": -7.09, "lower_mark_eV": -7.3, "upper_mark_eV": -6.7}, "Sn 5p": {"electrons_per_atom": 2.8, "centre_eV": -1.93, "lower_mark_eV": -2.5, "upper_mark_eV": -0.9}}, "states_at_the_fermi_level_per_eV_per_atom": 1.24, "mean_states_per_eV_per_atom_in_ranges_from_the_fermi_level": {"−1.5 to 0 eV": 1.18, "−0.3 to 0 eV": 1.37, "0 to 0.3 eV": 1.09, "0 to 1.5 eV": 1.5}, "shares_at_the_fermi_level_percent": {"La 5d": 78, "La 4f": 9, "Sn 5p": 4, "the rest": 9}, "states_at_the_fermi_level_per_eV_per_atom_of_its_element": {"La 5d": 1.16, "La 4f": 0.13, "Sn 5s": 0.028, "Sn 5p": 0.33}}, "structure": {"cell": {"a": 11.623, "b": 4.947, "c": 7.395, "beta": 107.89}, "sites": [["La", "2a", 0, 0, 0], ["La", "4i", 0.3137, 0, 0.6458], ["La", "4i", 0.3546, 0, 0.1729], ["Sn", "2c", 0, 0, 0.5]], "relaxed_in": "r²SCAN", "starting_structure": "a calculated one from the Alexandria database"}, "ground_state": {"method": "r²SCAN", "program": "our DFT code", "energy_above_hull_meV_per_atom": 54, "magnetic_order": "none"}, "notes_on_the_results": {"notes": ["Within 1.5 eV of the Fermi level the density of states, per eV and atom and averaged over about 0.1 eV, is highest (1.89) at +1.45 eV. Within 1.5 eV of the Fermi level it is lowest (0.63) at −1.40 eV."]}, "run_times": {"this_property": ["Our DFT code, r²SCAN single point with density of states (6 atoms, 320 k-points, 2,250-point k-mesh for the density of states): 73 s on 16 vCPUs (Intel Xeon)."]}}